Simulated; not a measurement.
{"formula": "C4H10N8O6Sr", "space_group": "P-1", "property": "refractive index and optical absorption", "method": {"name": "r²SCAN+rVV10 by independent particles, moved to HSE06's gap, without excitons, local fields, phonons or spin–orbit coupling", "program": "dft", "known_error": "In our tests on 54 crystals with direct gaps over 1.2 eV, it missed the refractive index measured below the gap by 3% on average, while Abbe numbers were about a quarter too high, and absorption near the edge was often only half the measured."}, "notes": ["Local fields would lower the index and the absorption most for light polarised perpendicular to its chains.", "The onsets share the error of HSE06's gap. In our tests on 150 semiconductors to which it gave 1 to 4 eV, HSE06 missed the measured gap by 0.3 eV on average, and was up to about 1 eV too narrow in ionic ones.", "Coordinates of k are in the reciprocal axes of the conventional cell.", "The remaining notes are on the crystal's structure and ground state.", "The gap in r²SCAN+rVV10 is typically 20 to 30% too narrow, by our tests."], "structure": {"cell": {"a": 7.349, "b": 7.444, "c": 11.478, "alpha": 71.66, "beta": 85.15, "gamma": 65.03}, "sites": [["Sr", "2i", 0.1905, 0.2148, 0.4673], ["C", "2i", 0.0096, 0.6945, 0.0546], ["C", "2i", 0.1165, 0.2543, 0.7676], ["C", "2i", 0.4112, 0.4006, 0.9134], ["C", "2i", 0.4406, 0.667, 0.2547], ["O", "2i", -0.0102, 0.0837, 0.3549], ["O", "2i", 0.1761, 0.5532, 0.5079], ["O", "2i", 0.2303, 0.1657, 0.6965], ["O", "2i", 0.3185, 0.7585, 0.3223], ["O", "2i", 0.3857, 0.1502, 0.2781], ["O", "2i", 0.4384, 0.8261, 0.5132], ["N", "2i", 0.0428, 0.5609, 0.2561], ["N", "2i", 0.1177, 0.5342, 0.1447], ["N", "2i", 0.1402, 0.1657, 0.8973], ["N", "2i", 0.2814, 0.932, 0.0676], ["N", "2i", 0.2916, 0.9795, 0.9532], ["N", "2i", 0.311, 0.5566, 0.8188], ["N", "2i", 0.401, 0.5169, 0.7129], ["N", "2i", 0.4315, 0.7464, 0.1266], ["H", "2i", 0.0305, 0.7165, 0.9577], ["H", "2i", 0.1014, 0.81, 0.7142], ["H", "2i", 0.0975, -0.0099, 0.318], ["H", "2i", 0.2333, 0.6228, 0.4365], ["H", "2i", 0.2522, 0.5328, 0.5808], ["H", "2i", 0.3245, 0.2726, 0.2066], ["H", "2i", 0.412, 0.7938, 0.4415], ["H", "2i", 0.3779, 0.3849, 0.0085], ["H", "2i", 0.4184, 0.7235, 0.5862], ["H", "2i", 0.4786, 0.9366, 0.7381]], "relaxed_in": "r²SCAN+rVV10", "starting_structure": "a measured one from the Crystallography Open Database"}, "values": {"refractive_index_at_long_wavelengths": 1.75, "electronic_permittivity": 3.09, "refractive_index_at_589_nm": 1.82, "refractive_index_at_589_nm_by_polarisation": {"at 30° from a": 1.5, "at 49° from c": 1.79, "at 45° from c": 2.16}, "birefringence_at_long_wavelengths": 0.511, "birefringence_at_589_nm": 0.663, "abbe_number": 10, "onset_of_direct_absorption_at_1_per_μm_eV": 2.99, "onset_above_band_gap_eV": 0.05, "onset_of_direct_absorption_at_10_per_μm_eV": 3.16, "direct_absorption_at_589_nm_per_μm": 0, "efficiency_of_an_ideal_solar_cell_0.5_μm_thick_by_direct_absorption_percent": 4.7}, "ground_state": {"method": "r²SCAN+rVV10", "program": "dft", "energy_above_hull_meV_per_atom": 248, "magnetic_order": "none"}, "notes_on_the_results": {"notes": ["Every transition is moved up by 0.91 eV, which makes the least direct gap 2.99 eV, as in HSE06. The band gap in HSE06 is 2.93 eV, and without phonons nothing is absorbed between the two.", "The transition across r²SCAN+rVV10's least direct gap, at a point near k = (0.6, 0.4, 0.28), is weak: its Kane energy 2|p|²/m is 0.05 eV, as a mean over polarisations. No transition at that point up to 3.0 eV higher has a mean Kane energy of 1 eV.", "Some polarisation reaches 1 per μm at 2.99 eV, and each has done so by 5.32 eV. But they don't all reach it at once until 5.75 eV.", "Up to 10 eV, the mean ε₂, smoothed, has 5 peaks, of which the lowest in energy and the most prominent are 2.5 at 3.3 eV, 3.0 at 4.6 eV, 3.0 at 7.4 eV and 1.4 at 8.7 eV.", "The mean indices, the absorption, its onsets and the efficiency are from n and k averaged over the three principal polarisations, whose permittivities are the eigenvalues of the complex tensor. The electronic permittivity is the mean of those eigenvalues in the static limit, and so needn't be the mean index squared.", "Sunlight (AM1.5G) offers 2.3 mA/cm² above the band gap of 2.93 eV, of which a film 500 nm thick on a mirror, with no reflection at its front, absorbs 1.9 by direct transitions. With only the radiative loss of a perfect absorber with that gap, a film's efficiency would be 4.7%."]}, "run_times": {"this_property": ["HSE06 single point with band energies (58 atoms, 18 k-points, bands at 7 k-points): 36 s on 32 vCPUs (AMD EPYC).", "r²SCAN+rVV10 single point with independent-particle optics, 2 runs (58 atoms, 40 k-points): 41 s (1 k-point for the optics, 84 empty bands) and 10 min (145 empty bands) on 16 vCPUs (AMD EPYC).", "Together these used 3.2 vCPU-hours."]}}